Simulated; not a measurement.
{"material": "amorphous SiO₂/largely crystalline HfO₂ with an oxide layer of 50% B and 50% La", "family": "dipole layers between amorphous silica and largely crystalline hafnia", "design": {"dopant": "B", "codopant": "La", "share": 50}, "added_cations_1e14_per_cm2": {"B": 3.63, "La": 3.63}, "method": "Learned potentials made this structure. NEP89 quenched the two films, and PET-MAD relaxed them, and then, with every mass set to 25 u, melted the middle of the stack at 5000 K, held it at 3200 K for 4.5 ps, cooled it to 1400 K in 9 ps and then to 100 K, and relaxed it. r²SCAN at 500 eV (PAW, Γ point, dipole correction) then relaxed it for up to 12 steps, towards 0.12 eV/Å. Atoms tagged 0 stayed where the potentials put them, and those tagged 2 moved as one body. The undoped stacks' and crystalline oxides' values were calculated beforehand in the DFT code, with the same PAW files. A threshold shift is the vacuum step of a blank, which is the same stack with a layer of HfO₂, less this stack's.", "check_against_measurements": "This method missed its check: for six elements, differences between mean shifts were 0.32 V off, where 0.25 was allowed and predicting no change gives 0.44. That supports a large change's direction, and not its size. The other quantities are unchecked.", "limits": "There is no silicon channel, gate metal or fixed charge, and the layer was put at the interface by hand. The potentials have no explicit long-range electrostatics. PET-MAD's energies favour large dipoles more than r²SCAN's do, so it probably exaggerates differences between layers. The slab's free faces can set its gap. The melt's height is fixed by an assumed volume for each oxide, which the added thickness mostly repeats.", "note": "This is one small glass. Its step scatters from glass to glass by 0.6 to 1.2 V, depending on the layer, so only the mean of many is a prediction. A state's shares are as the DFT code divides it among the atoms, and another division would give other shares.", "zero_of_the_shifts": "The blank only adds HfO₂ to HfO₂, which should shift nothing, yet its vacuum step lies 0.26 ± 0.05 V from that of the stack with no layer, for an unknown cause. So the zero of these shifts is unsure by about that much, and those from the blank were mostly more negative than the measured ones.", "threshold_shift_of_all_cells_V": {"mean": -0.439, "standard_error": 0.071, "cells": 127, "mean_from_the_stack_with_no_layer": -0.179}, "r2SCAN": {"vacuum_step_hafnia_less_silica_eV": -0.513, "slab_gap_eV": 3.916, "highest_filled_state_shares": {"O": 0.94, "Si": 0.0, "Hf": 0.05, "La": 0.01, "B": 0.0}, "lowest_empty_state_shares": {"O": 0.41, "Si": 0.0, "Hf": 0.59, "La": 0.0, "B": 0.0}, "threshold_shift_V": -1.11, "largest_force_left_eV_per_angstrom": 0.545, "dopants": {"B": {"effective_coordination_number": 3.42, "oxygen_bond_angstrom": 1.427, "share_of_its_oxygens_on_Si": 0.15, "share_of_its_oxygens_on_Hf": 0.77}, "La": {"effective_coordination_number": 5.3, "oxygen_bond_angstrom": 2.43, "share_of_its_oxygens_on_Si": 0.36, "share_of_its_oxygens_on_Hf": 0.64}}, "Si_O_Si_bridges": 43, "oxygens_on_one_Si": 9, "O_O_bonds": 0}, "structure_from_the_learned_potentials": {"cell_angstrom": [10.5, 10.5, 29.0], "elements": "O Si O Si O O O Si Si Si Si O O O O O O O Si O O O O O O O O Si Si O O O Si Si Si Si O O O O O Si O Si Si O O Si O O O Si Si Si O O Si O O O O O O O O O O Si Si O O Si O O O O Hf O Hf O Hf O O O O O O O Hf O O O O Hf O Hf Hf Hf Hf Hf O O O O O O O O Hf Hf O O O O O O O O Hf Hf O O Hf O Hf O O Hf O Hf O Hf O O Hf O Hf O Hf Hf O Hf O O La La O B O O B O O O La O B O O La O O O B", "tags": "11100011011101111000110011011101001011001111000111100000000100000100000112211211111112122112122122112222121111211122211212222222211211212212112211111111111111111111", "positions_angstrom": [[8.313, 5.19, 12.788], [3.92, 2.102, 12.395], [4.886, 0.842, 12.725], [8.991, 2.382, 6.587], [5.299, 9.043, 7.486], [9.316, 6.219, 5.501], [9.548, 0.451, 11.908], [8.421, 1.708, 12.001], [4.609, 7.704, 8.069], [1.653, 5.35, 11.325], [4.703, 9.978, 13.652], [1.446, 0.238, 10.509], [9.418, 9.768, 7.849], [9.284, 3.024, 11.613], [6.896, 5.695, 9.881], [1.214, 6.867, 10.918], [4.327, 5.124, 9.783], [3.86, 3.095, 8.375], [1.38, 1.75, 6.946], [6.755, 5.609, 5.494], [2.85, 5.329, 12.403], [4.892, 7.585, 9.68], [10.026, 8.776, 5.5], [5.055, 3.831, 6.235], [4.739, 3.514, 12.372], [7.379, 1.653, 10.706], [8.08, 2.36, 7.941], [5.425, 6.159, 10.325], [9.303, 4.638, 11.704], [9.331, 7.592, 12.216], [10.437, 7.407, 7.699], [7.801, 1.669, 13.447], [5.292, 5.45, 6.167], [2.692, 6.386, 6.518], [2.678, 0.98, 9.7], [8.342, 5.941, 9.127], [5.34, 6.095, 11.967], [9.385, 5.3, 10.168], [0.071, 2.704, 6.86], [8.96, 0.892, 5.883], [1.935, 4.423, 10.015], [10.344, 0.167, 10.546], [0.397, 4.791, 12.192], [0.234, 7.946, 11.647], [9.948, 10.167, 6.351], [8.339, 5.241, 7.686], [8.464, 3.611, 5.668], [7.839, 1.308, 9.186], [9.441, 0.927, 9.456], [1.096, 8.93, 12.536], [2.851, 2.209, 13.635], [4.161, 2.634, 6.853], [5.199, 0.071, 8.001], [8.218, 5.172, 6.067], [0.951, 0.298, 6.348], [2.693, 2.35, 6.181], [10.4, 7.28, 6.068], [2.547, 5.174, 7.611], [3.906, 0.121, 8.98], [10.256, 8.931, 10.161], [8.208, 7.57, 8.968], [5.4, 6.366, 7.534], [3.919, 6.022, 5.484], [6.625, 0.3, 8.709], [1.715, 1.569, 8.51], [3.3, 1.905, 10.878], [4.995, 1.237, 6.875], [9.597, 8.398, 8.699], [3.162, 4.442, 8.939], [3.12, 7.67, 7.412], [1.366, 6.71, 5.667], [4.402, 5.037, 12.862], [0.516, 6.482, 19.858], [1.776, 9.741, 23.512], [1.777, 6.243, 23.516], [9.799, 9.45, 16.918], [2.737, 4.574, 19.522], [1.774, 2.741, 23.512], [7.792, 8.238, 19.756], [1.086, 4.653, 18.36], [1.999, 0.826, 19.378], [4.127, 4.438, 18.038], [7.431, 9.457, 16.122], [2.138, 8.219, 17.533], [6.861, 4.68, 17.735], [4.181, 4.494, 21.502], [6.238, 1.036, 17.918], [9.431, 4.499, 21.501], [2.927, 7.992, 23.088], [9.042, 7.618, 15.655], [0.847, 9.708, 19.97], [9.434, 7.991, 21.503], [4.89, 7.116, 16.89], [2.923, 0.992, 23.085], [6.702, 0.994, 21.699], [4.761, 2.492, 18.245], [0.341, 9.741, 21.982], [5.592, 6.243, 21.987], [8.538, 5.823, 16.869], [5.28, 5.337, 16.37], [9.428, 0.998, 21.5], [1.456, 4.494, 21.698], [9.467, 9.745, 23.45], [9.465, 2.746, 23.452], [6.076, 2.832, 19.882], [9.469, 6.243, 23.458], [9.152, 1.304, 16.793], [7.055, 5.818, 15.483], [0.748, 7.921, 16.134], [7.542, 4.424, 19.606], [6.706, 4.495, 21.696], [3.272, 2.555, 19.617], [9.287, 5.069, 18.791], [6.216, 9.55, 19.835], [4.177, 0.993, 21.502], [7.028, 6.243, 23.515], [4.218, 9.744, 23.46], [9.566, 4.151, 16.325], [7.452, 0.94, 19.529], [8.173, 0.994, 23.084], [3.387, 1.045, 17.585], [4.218, 6.241, 23.456], [8.177, 7.992, 23.086], [1.461, 7.993, 21.696], [2.924, 4.491, 23.086], [7.025, 2.745, 23.513], [6.708, 7.992, 21.698], [5.588, 2.744, 21.986], [7.027, 9.742, 23.513], [2.114, 8.083, 19.514], [0.674, 2.512, 19.801], [5.589, 9.742, 21.987], [4.82, 2.811, 16.127], [8.562, 2.586, 19.064], [0.338, 2.744, 21.983], [0.607, 0.82, 17.832], [8.175, 4.494, 23.086], [1.452, 0.992, 21.696], [10.295, 2.892, 17.941], [0.34, 6.244, 21.986], [3.333, 9.698, 19.407], [3.203, 1.763, 15.638], [4.183, 7.999, 21.505], [4.215, 2.743, 23.454], [7.095, 1.104, 15.512], [0.769, 4.334, 14.704], [1.565, 9.325, 14.839], [9.983, 0.291, 17.197], [1.212, 6.39, 15.019], [3.299, 9.302, 13.181], [0.125, 5.762, 18.675], [4.541, 5.26, 14.434], [10.43, 6.602, 17.53], [5.968, 9.037, 13.532], [7.51, 7.261, 13.659], [4.514, 0.072, 15.206], [1.993, 9.186, 13.571], [3.22, 6.434, 19.696], [6.948, 6.306, 19.999], [4.726, 9.242, 17.532], [1.587, 2.768, 16.21], [8.684, 9.976, 19.352], [7.993, 7.798, 17.793], [8.454, 8.647, 16.602]]}, "structure_after_r2SCAN": {"cell_angstrom": [10.5, 10.5, 29.0], "elements": "O Si O Si O O O Si Si Si Si O O O O O O O Si O O O O O O O O Si Si O O O Si Si Si Si O O O O O Si O Si Si O O Si O O O Si Si Si O O Si O O O O O O O O O O Si Si O O Si O O O O Hf O Hf O Hf O O O O O O O Hf O O O O Hf O Hf Hf Hf Hf Hf O O O O O O O O Hf Hf O O O O O O O O Hf Hf O O Hf O Hf O O Hf O Hf O Hf O O Hf O Hf O Hf Hf O Hf O O La La O B O O B O O O La O B O O La O O O B", "tags": "11100011011101111000110011011101001011001111000111100000000100000100000112211211111112122112122122112222121111211122211212222222211211212212112211111111111111111111", "positions_angstrom": [[8.166, 5.06, 12.466], [4.04, 2.076, 12.223], [4.988, 0.787, 12.444], [8.991, 2.382, 6.587], [5.299, 9.043, 7.486], [9.316, 6.219, 5.501], [9.505, 0.44, 11.86], [8.499, 1.811, 11.877], [4.609, 7.704, 8.069], [1.676, 5.344, 11.281], [4.803, 9.803, 13.15], [1.454, 0.274, 10.534], [9.418, 9.768, 7.849], [9.525, 2.991, 11.429], [6.897, 5.699, 9.867], [1.42, 6.914, 10.905], [4.328, 5.131, 9.764], [3.86, 3.095, 8.375], [1.38, 1.75, 6.946], [6.755, 5.609, 5.494], [2.89, 5.124, 12.318], [4.89, 7.59, 9.674], [10.026, 8.776, 5.5], [5.055, 3.831, 6.235], [4.906, 3.452, 12.216], [7.407, 1.779, 10.635], [8.08, 2.36, 7.941], [5.429, 6.164, 10.303], [9.368, 4.605, 11.586], [9.405, 7.417, 11.964], [10.437, 7.407, 7.699], [7.826, 1.913, 13.283], [5.292, 5.45, 6.167], [2.692, 6.386, 6.518], [2.676, 0.976, 9.68], [8.342, 5.941, 9.127], [5.322, 6.074, 11.941], [9.471, 5.281, 10.051], [0.071, 2.704, 6.86], [8.96, 0.892, 5.883], [1.907, 4.414, 9.97], [10.353, 0.157, 10.528], [0.411, 4.88, 12.179], [0.329, 7.911, 11.595], [9.948, 10.167, 6.351], [8.339, 5.241, 7.686], [8.464, 3.611, 5.668], [7.851, 1.303, 9.162], [9.453, 0.907, 9.429], [0.968, 8.981, 12.594], [2.935, 2.141, 13.413], [4.161, 2.634, 6.853], [5.199, 0.071, 8.001], [8.218, 5.172, 6.067], [0.951, 0.298, 6.348], [2.693, 2.35, 6.181], [10.4, 7.28, 6.068], [2.547, 5.174, 7.611], [3.906, 0.121, 8.98], [10.329, 8.935, 10.119], [8.208, 7.57, 8.968], [5.4, 6.366, 7.534], [3.919, 6.022, 5.484], [6.625, 0.3, 8.709], [1.715, 1.569, 8.51], [3.33, 1.975, 10.754], [4.995, 1.237, 6.875], [9.597, 8.398, 8.699], [3.162, 4.442, 8.939], [3.12, 7.67, 7.412], [1.366, 6.71, 5.667], [4.458, 4.917, 12.746], [0.778, 6.121, 19.27], [2.052, 9.392, 22.936], [2.053, 5.894, 22.94], [9.912, 9.206, 16.341], [2.864, 4.149, 19.002], [2.05, 2.392, 22.936], [8.072, 7.898, 19.196], [1.389, 4.406, 17.636], [2.196, 0.459, 18.842], [4.354, 4.054, 17.554], [7.573, 9.025, 15.471], [2.43, 7.97, 17.051], [7.165, 4.301, 17.197], [4.457, 4.145, 20.927], [6.458, 0.67, 17.427], [9.706, 4.15, 20.926], [3.203, 7.643, 22.512], [9.288, 7.313, 15.12], [1.085, 9.324, 19.403], [9.71, 7.642, 20.927], [5.148, 6.811, 16.698], [3.199, 0.643, 22.509], [6.978, 0.645, 21.123], [4.948, 2.104, 17.72], [0.617, 9.392, 21.407], [5.868, 5.894, 21.411], [8.801, 5.513, 16.266], [5.514, 5.087, 16.093], [9.703, 0.649, 20.924], [1.732, 4.145, 21.122], [9.743, 9.396, 22.875], [9.741, 2.397, 22.876], [6.346, 2.495, 19.314], [9.745, 5.894, 22.882], [9.277, 1.047, 16.277], [7.178, 5.611, 15.056], [0.988, 7.845, 15.728], [7.854, 4.063, 19.06], [6.982, 4.146, 21.121], [3.522, 2.176, 19.118], [9.593, 4.727, 18.153], [6.49, 9.203, 19.285], [4.453, 0.644, 20.926], [7.304, 5.894, 22.94], [4.494, 9.395, 22.884], [9.931, 3.951, 15.671], [7.739, 0.63, 19.004], [8.449, 0.645, 22.508], [3.528, 0.59, 17.167], [4.494, 5.892, 22.88], [8.453, 7.643, 22.511], [1.737, 7.644, 21.12], [3.199, 4.142, 22.51], [7.301, 2.396, 22.938], [6.984, 7.643, 21.122], [5.864, 2.395, 21.41], [7.303, 9.393, 22.937], [2.443, 7.714, 19.035], [1.007, 2.326, 19.208], [5.865, 9.393, 21.411], [4.879, 2.208, 15.655], [8.847, 2.252, 18.57], [0.614, 2.395, 21.407], [0.72, 0.487, 17.353], [8.451, 4.145, 22.51], [1.728, 0.644, 21.12], [10.56, 2.638, 17.327], [0.616, 5.895, 21.411], [3.588, 9.358, 19.005], [3.149, 1.154, 15.244], [4.459, 7.65, 20.929], [4.491, 2.394, 22.879], [7.115, 0.803, 15.057], [1.518, 4.407, 14.614], [1.952, 9.716, 14.645], [10.096, 0.038, 16.678], [1.625, 6.626, 14.389], [3.311, 9.288, 12.669], [0.417, 5.465, 18.049], [4.45, 5.03, 14.334], [10.731, 6.348, 16.922], [6.033, 8.896, 12.806], [7.506, 7.158, 13.313], [4.707, -0.356, 14.764], [2.111, 9.327, 13.332], [3.423, 5.992, 19.227], [7.252, 5.962, 19.419], [5.014, 8.972, 17.116], [1.716, 2.376, 15.911], [8.942, 9.643, 18.806], [8.24, 7.494, 17.235], [8.649, 8.318, 16.029]]}, "run_times": ["melt and quench of 2 cells with the learned potential PET-MAD, 64 runs (164 atoms): 2,577 to 6,967 s each on 4 vCPUs (AMD EPYC, Intel Xeon).", "r²SCAN relaxation, 128 runs (164 atoms): 108 to 1,309 s each on 16 vCPUs (AMD EPYC, Intel Xeon).", "HSE06 single point, 4 runs (164 atoms): 462 to 639 s each on 16 vCPUs (AMD EPYC)."]}